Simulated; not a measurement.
{"material": "Ti on O-terminated diamond(110)", "family": "contacts to diamond", "design": {"semiconductor": "diamond", "face": "(110)", "contact": "Ti", "termination": "O"}, "name": "Ti on O-terminated diamond(110)", "semiconductor": "diamond", "semiconductor_face": "(110)", "contact": "Ti", "contact_structure": "hcp", "contact_space_group": "P6_3/mmc", "spin": "none, so any magnetic order is left out", "terminating_element": "O", "segregated_element": null, "method": "Periodic cells of alternating semiconductor and contact, each with two interfaces and its own orientation of the contact, which takes the strain. The learned potential PET-MAD chose each cell's endings and arrangement. Our DFT code then relaxed all but the semiconductor's middle in r²SCAN (PAW, 480 eV). A barrier joins r²SCAN's Fermi level to the bulk's HSE06 band edges through the electrostatic potential in that middle, with spin–orbit coupling in the valence edge. It and the interface energy are means of the cell's two interfaces. The interface energy is against the bulk semiconductor and the strained contact, whose strain energy is the learned potential's, at the chemical potentials given, which are in the middle of any range that is left free, and against the pure element for any added atoms. That with no reservoir has each cell at the potentials that favour it least, of those that the two crystals allow. A relaxation has settled once its forces are under 0.12 eV/Å and the next step promises under 0.03 eV, or once they are under 0.35 eV/Å and two steps have gained under 0.03 eV.", "check_against_measurements": {"summary": "This method failed its comparison with measurements on such contacts. Against published hole barriers of 38 contacts on bare or terminated diamond, it was 0.62 eV off (root mean square), and 0.31 eV too high on average. The difference between two contacts or terminations was 0.66 eV off, which ties with the 0.67 eV of predicting none. Compounds and interface energies are unchecked. That comparison came before terminated faces were made to keep their order, and a rerun of most of those cases was no better. The calculated gap is 5.30 eV, against a measured 5.47 (as quoted by Baumann and Nemanich, Journal of Applied Physics 83, 2072, 1998). So these values are this method's, and aren't known to be a real contact's.", "properties": {}}, "notes": ["with one cell, the barrier is that of the arrangement found, and another search could give a different one", "the interface energy includes the added atoms' binding, against their own gas or crystal, so it can be negative", "every interface is clean and at 0 K; the search lets the outer 3 to 4 Å of each crystal mix, which for a reactive metal can take up most or all of the contact, as that may be only 11 Å thick", "the search is short and can miss the lowest arrangement, and the barriers have no image lowering or band bending", "the k-mesh is shifted to leave out the zone's centre, so states at a band's very edge aren't sampled; a negative barrier means that the Fermi level lies in the band, and its size is rough", "VASP supplied the band edges' small steps from the k-mesh to the true extrema, and the spin–orbit shift", "each face has one terminating atom for each of its outer atoms, and the search favoured arrangements that keep that layer on it under the contact"], "electron_barrier_eV": 3.38, "hole_barrier_eV": 1.92, "hse06_band_gap_eV": 5.3, "interface_energy_J_per_m2": -4.92, "interface_energy_with_no_reservoir_J_per_m2": -4.92, "values_are": "means over the cells", "cells_without_a_result": 0, "barrier_standard_error_eV": 0.52, "barrier_standard_error_is": "from the 0.52 eV by which such a contact's cells usually scatter", "chemical_potentials_against_the_elements_eV": {"C": 0.0, "Ti": 0.0}, "cells": [{"contact_face": "(0001)", "contact_strains_percent": [-0.9, -2.9], "area_angstrom2": 35.9, "formula": "C128O16Ti30", "electron_barrier_eV": 3.38, "hole_barrier_eV": 1.92, "interface_energy_J_per_m2": -4.92, "k_mesh": [6, 4, 1], "largest_force_eV_per_angstrom": 0.335, "relaxation_settled": true, "thickest_mixed_layer_angstrom": 0.0, "contact_atoms": 30, "contact_atoms_over_3.6_angstrom_from_the_semiconductors": 20, "structure_from_the_learned_potential": {"lattice_angstrom": [[-5.035, 0.0, 0.0], [-2.518, -7.121, 0.0], [-2.085, 0.42, 36.126]], "species": ["Ti", "Ti", "Ti", "Ti", "Ti", "Ti", "Ti", "Ti", "Ti", "Ti", "O", "O", "O", "O", "O", "O", "O", "O", "C", "C", "C", "C", "C", "C", "C", "C", "C", "C", "C", "C", "C", "C", "C", "C", "C", "C", "C", "C", "C", "C", "C", "C", "C", "C", "C", "C", "C", "C", "C", "C", "C", "C", "C", "C", "C", "C", "C", "C", "C", "C", "C", "C", "C", "C", "C", "C", "C", "C", "C", "C", "C", "C", "C", "C", "C", "C", "C", "C", "C", "C", "C", "C", "C", "C", "C", "C", "C", "C", "C", "C", "C", "C", "C", "C", "C", "C", "C", "C", "C", "C", "C", "C", "C", "C", "C", "C", "C", "C", "C", "C", "C", "C", "C", "C", "C", "C", "C", "C", "C", "C", "C", "C", "C", "C", "C", "C", "C", "C", "C", "C", "C", "C", "C", "C", "C", "C", "C", "C", "C", "C", "C", "C", "C", "C", "C", "C", "O", "O", "O", "O", "O", "O", "O", "O", "Ti", "Ti", "Ti", "Ti", "Ti", "Ti", "Ti", "Ti", "Ti", "Ti", "Ti", "Ti", "Ti", "Ti", "Ti", "Ti", "Ti", "Ti", "Ti", "Ti"], "cartesian_positions_angstrom": [[-2.942, -0.87, -14.501], [-5.393, -2.318, -14.47], [-5.476, -5.165, -14.472], [-2.917, -6.547, -14.462], [-2.937, -3.675, -14.444], [-1.271, -0.955, -12.214], [-6.298, -3.682, -12.154], [-3.767, -5.105, -12.108], [-6.29, -6.638, -12.076], [-3.795, -2.161, -12.017], [-4.914, -0.743, -10.973], [-2.65, -0.734, -10.95], [-5.016, -4.258, -10.888], [-2.535, -4.272, -10.877], [-1.268, -2.41, -10.665], [-3.782, -6.144, -10.495], [-6.305, -6.105, -10.375], [-3.78, -2.632, -10.29], [-1.262, -1.782, -9.456], [-2.536, -0.94, -9.456], [-5.02, -0.945, -9.457], [-5.027, -4.513, -9.441], [-2.534, -4.516, -9.439], [-3.781, -5.383, -9.377], [-6.298, -5.331, -9.327], [-3.777, -1.779, -9.29], [-2.522, -3.543, -8.209], [-2.517, -7.1, -8.209], [-5.036, -7.099, -8.208], [-5.032, -3.539, -8.206], [-1.262, -2.678, -8.206], [-3.776, -6.242, -8.155], [-6.294, -6.228, -8.13], [-3.776, -2.67, -8.102], [-2.517, -4.459, -6.935], [-1.262, -1.789, -6.929], [-2.52, -0.902, -6.94], [-5.037, -0.903, -6.936], [-5.035, -4.458, -6.934], [-3.776, -5.344, -6.912], [-6.293, -5.345, -6.894], [-3.779, -1.792, -6.884], [-5.035, -3.569, -5.665], [-1.258, -2.682, -5.664], [-2.517, -3.57, -5.667], [-2.524, -7.126, -5.669], [-2.517, -0.007, -5.672], [-6.297, -6.239, -5.652], [-3.776, -2.677, -5.643], [-3.78, -6.235, -5.659], [-5.036, -4.455, -4.398], [-5.038, -0.894, -4.405], [-1.261, -1.783, -4.405], [-2.514, -4.456, -4.402], [-2.516, -0.89, -4.404], [-6.292, -5.347, -4.4], [-3.775, -1.784, -4.398], [-3.775, -5.343, -4.403], [-5.036, -3.561, -3.147], [-6.294, -6.231, -3.147], [-2.518, -3.561, -3.147], [-3.777, -6.231, -3.147], [-2.518, 0.0, -3.147], [-3.777, -2.67, -3.147], [0.0, 0.0, -3.147], [-1.259, -2.67, -3.147], [-3.777, -1.78, -1.888], [-5.036, -4.451, -1.888], [-1.259, -1.78, -1.888], [-2.518, -4.451, -1.888], [-3.777, -5.341, -1.888], [-2.518, -0.89, -1.888], [-6.294, -5.341, -1.888], [-5.036, -0.89, -1.888], [-2.518, 0.0, -0.629], [-3.777, -2.67, -0.629], [0.0, 0.0, -0.629], [-1.259, -2.67, -0.629], [-2.518, -3.561, -0.629], [-3.777, -6.231, -0.629], [-5.036, -3.561, -0.629], [-6.294, -6.231, -0.629], [-3.777, -5.341, 0.629], [-2.518, -0.89, 0.629], [-6.294, -5.341, 0.629], [-5.036, -0.89, 0.629], [-1.259, -1.78, 0.629], [-2.518, -4.451, 0.629], [-3.777, -1.78, 0.629], [-5.036, -4.451, 0.629], [-2.518, -3.561, 1.888], [-3.777, -6.231, 1.888], [-5.036, -3.561, 1.888], [-6.294, -6.231, 1.888], [0.0, 0.0, 1.888], [-1.259, -2.67, 1.888], [-2.518, 0.0, 1.888], [-3.777, -2.67, 1.888], [-1.259, -1.78, 3.147], [-2.518, -4.451, 3.147], [-3.777, -1.78, 3.147], [-5.036, -4.451, 3.147], [-6.294, -5.341, 3.147], [-5.036, -0.89, 3.147], [-3.777, -5.341, 3.147], [-2.518, -0.89, 3.147], [-2.52, -3.557, 4.393], [-2.52, -7.115, 4.391], [-1.26, -2.669, 4.408], [-3.777, -2.667, 4.406], [-5.035, -3.556, 4.397], [-5.038, -7.113, 4.405], [-3.778, -6.225, 4.407], [-6.296, -6.224, 4.406], [-5.036, -0.876, 5.646], [-2.519, -4.44, 5.648], [-5.036, -4.439, 5.658], [-1.26, -1.769, 5.668], [-3.779, -1.773, 5.667], [-6.293, -5.329, 5.666], [-2.521, -0.881, 5.673], [-3.78, -5.331, 5.667], [-2.52, -3.562, 6.899], [-0.005, 0.003, 6.897], [-5.039, -3.564, 6.922], [-1.26, -2.672, 6.928], [-3.78, -2.674, 6.928], [-5.04, -7.12, 6.949], [-3.783, -6.234, 6.931], [-6.296, -6.232, 6.931], [-2.521, -4.453, 8.122], [-5.039, -0.888, 8.116], [-5.038, -4.469, 8.16], [-3.787, -1.76, 8.211], [-1.256, -1.76, 8.213], [-2.521, -0.903, 8.214], [-3.778, -5.326, 8.208], [-6.298, -5.326, 8.212], [-2.519, -3.545, 9.307], [-2.52, -7.122, 9.308], [-5.038, -3.607, 9.38], [-1.248, -2.735, 9.439], [-3.792, -2.735, 9.439], [-5.036, -7.12, 9.462], [-3.76, -6.28, 9.464], [-6.313, -6.284, 9.467], [-2.521, -4.332, 10.342], [-5.042, -0.845, 10.324], [-5.029, -4.358, 10.504], [-2.51, -0.614, 10.678], [-1.262, -2.494, 10.872], [-3.784, -2.486, 10.876], [-3.651, -6.05, 10.963], [-6.419, -6.059, 10.986], [-5.034, -0.311, 12.044], [-2.53, -4.802, 12.058], [-5.049, -3.287, 12.112], [-2.527, -1.867, 12.147], [-5.029, -6.254, 12.227], [-0.866, -1.832, 14.449], [-5.931, -4.71, 14.465], [-3.359, -3.321, 14.483], [-3.439, -0.483, 14.488], [-3.376, -6.138, 14.521], [-2.501, -1.878, 16.882], [-5.029, -0.455, 16.876], [-5.029, -6.143, 16.874], [-2.503, -4.726, 16.881], [-5.026, -3.294, 16.866], [-0.857, -1.877, 19.253], [-3.377, -0.441, 19.263], [-3.383, -6.151, 19.256], [-5.894, -4.709, 19.265], [-3.391, -3.299, 19.254]]}, "structure_relaxed_in_r2scan": {"lattice_angstrom": [[-5.035, 0.0, 0.0], [-2.518, -7.121, 0.0], [-2.086, 0.419, 36.073]], "species": ["Ti", "Ti", "Ti", "Ti", "Ti", "Ti", "Ti", "Ti", "Ti", "Ti", "O", "O", "O", "O", "O", "O", "O", "O", "C", "C", "C", "C", "C", "C", "C", "C", "C", "C", "C", "C", "C", "C", "C", "C", "C", "C", "C", "C", "C", "C", "C", "C", "C", "C", "C", "C", "C", "C", "C", "C", "C", "C", "C", "C", "C", "C", "C", "C", "C", "C", "C", "C", "C", "C", "C", "C", "C", "C", "C", "C", "C", "C", "C", "C", "C", "C", "C", "C", "C", "C", "C", "C", "C", "C", "C", "C", "C", "C", "C", "C", "C", "C", "C", "C", "C", "C", "C", "C", "C", "C", "C", "C", "C", "C", "C", "C", "C", "C", "C", "C", "C", "C", "C", "C", "C", "C", "C", "C", "C", "C", "C", "C", "C", "C", "C", "C", "C", "C", "C", "C", "C", "C", "C", "C", "C", "C", "C", "C", "C", "C", "C", "C", "C", "C", "C", "C", "O", "O", "O", "O", "O", "O", "O", "O", "Ti", "Ti", "Ti", "Ti", "Ti", "Ti", "Ti", "Ti", "Ti", "Ti", "Ti", "Ti", "Ti", "Ti", "Ti", "Ti", "Ti", "Ti", "Ti", "Ti"], "cartesian_positions_angstrom": [[-2.96, -0.858, -14.442], [-5.384, -2.302, -14.467], [-5.434, -5.148, -14.444], [-2.905, -6.517, -14.457], [-2.91, -3.661, -14.427], [-1.263, -0.909, -12.251], [-6.294, -3.659, -12.151], [-3.776, -5.112, -12.112], [-6.305, -6.599, -12.077], [-3.764, -2.156, -12.006], [-4.915, -0.753, -10.981], [-2.651, -0.747, -10.972], [-5.026, -4.279, -10.874], [-2.52, -4.295, -10.87], [-1.278, -2.416, -10.68], [-3.779, -6.153, -10.495], [-6.293, -6.14, -10.339], [-3.784, -2.646, -10.279], [-1.264, -1.786, -9.476], [-2.538, -0.934, -9.46], [-5.019, -0.939, -9.464], [-5.022, -4.511, -9.449], [-2.529, -4.519, -9.449], [-3.779, -5.39, -9.382], [-6.293, -5.34, -9.321], [-3.778, -1.775, -9.302], [-2.527, -3.544, -8.221], [-2.518, -7.104, -8.214], [-5.036, -7.107, -8.211], [-5.034, -3.544, -8.218], [-1.263, -2.682, -8.217], [-3.778, -6.248, -8.157], [-6.292, -6.23, -8.12], [-3.781, -2.666, -8.111], [-2.519, -4.455, -6.938], [-1.258, -1.787, -6.946], [-2.516, -0.899, -6.935], [-5.036, -0.899, -6.938], [-5.036, -4.456, -6.935], [-3.777, -5.345, -6.919], [-6.296, -5.343, -6.894], [-3.776, -1.786, -6.89], [-5.037, -3.557, -5.673], [-1.262, -2.671, -5.675], [-2.522, -3.558, -5.674], [-2.52, -7.121, -5.671], [-2.515, -0.0, -5.668], [-6.294, -6.231, -5.652], [-3.779, -2.666, -5.646], [-3.776, -6.229, -5.661], [-5.038, -4.452, -4.41], [-5.037, -0.892, -4.408], [-1.257, -1.784, -4.41], [-2.519, -4.451, -4.41], [-2.514, -0.894, -4.406], [-6.297, -5.344, -4.4], [-3.776, -1.78, -4.398], [-3.778, -5.342, -4.404], [-5.036, -3.561, -3.147], [-6.294, -6.231, -3.147], [-2.518, -3.561, -3.147], [-3.777, -6.231, -3.147], [-2.518, 0.0, -3.147], [-3.777, -2.67, -3.147], [0.0, 0.0, -3.147], [-1.259, -2.67, -3.147], [-3.777, -1.78, -1.888], [-5.036, -4.451, -1.888], [-1.259, -1.78, -1.888], [-2.518, -4.451, -1.888], [-3.777, -5.341, -1.888], [-2.518, -0.89, -1.888], [-6.294, -5.341, -1.888], [-5.036, -0.89, -1.888], [-2.518, 0.0, -0.629], [-3.777, -2.67, -0.629], [0.0, 0.0, -0.629], [-1.259, -2.67, -0.629], [-2.518, -3.561, -0.629], [-3.777, -6.231, -0.629], [-5.036, -3.561, -0.629], [-6.294, -6.231, -0.629], [-3.777, -5.341, 0.629], [-2.518, -0.89, 0.629], [-6.294, -5.341, 0.629], [-5.036, -0.89, 0.629], [-1.259, -1.78, 0.629], [-2.518, -4.451, 0.629], [-3.777, -1.78, 0.629], [-5.036, -4.451, 0.629], [-2.518, -3.561, 1.888], [-3.777, -6.231, 1.888], [-5.036, -3.561, 1.888], [-6.294, -6.231, 1.888], [0.0, 0.0, 1.888], [-1.259, -2.67, 1.888], [-2.518, 0.0, 1.888], [-3.777, -2.67, 1.888], [-1.259, -1.78, 3.147], [-2.518, -4.451, 3.147], [-3.777, -1.78, 3.147], [-5.036, -4.451, 3.147], [-6.294, -5.341, 3.147], [-5.036, -0.89, 3.147], [-3.777, -5.341, 3.147], [-2.518, -0.89, 3.147], [-2.517, -3.566, 4.401], [-2.516, -7.121, 4.399], [-1.259, -2.673, 4.408], [-3.776, -2.673, 4.409], [-5.035, -3.563, 4.406], [-5.034, -7.123, 4.408], [-3.778, -6.234, 4.406], [-6.291, -6.234, 4.407], [-5.034, -0.886, 5.649], [-2.517, -4.452, 5.652], [-5.034, -4.451, 5.664], [-1.257, -1.777, 5.672], [-3.775, -1.775, 5.672], [-6.291, -5.343, 5.669], [-2.515, -0.886, 5.676], [-3.778, -5.343, 5.668], [-2.517, -3.562, 6.89], [-0.001, -0.005, 6.896], [-5.035, -3.563, 6.922], [-1.258, -2.674, 6.935], [-3.776, -2.673, 6.934], [-5.035, -7.124, 6.946], [-3.777, -6.237, 6.939], [-6.294, -6.239, 6.94], [-2.517, -4.449, 8.108], [-5.035, -0.885, 8.123], [-5.032, -4.472, 8.157], [-3.781, -1.76, 8.219], [-1.253, -1.761, 8.22], [-2.517, -0.898, 8.217], [-3.772, -5.328, 8.212], [-6.294, -5.326, 8.214], [-2.518, -3.56, 9.302], [-2.516, -7.119, 9.321], [-5.033, -3.613, 9.384], [-1.25, -2.741, 9.442], [-3.787, -2.733, 9.443], [-5.031, -7.117, 9.476], [-3.754, -6.272, 9.465], [-6.313, -6.275, 9.47], [-2.515, -4.399, 10.286], [-5.029, -0.858, 10.315], [-5.033, -4.359, 10.511], [-2.501, -0.612, 10.687], [-1.281, -2.523, 10.86], [-3.763, -2.502, 10.863], [-3.641, -6.062, 10.982], [-6.417, -6.068, 10.992], [-5.042, -0.304, 12.04], [-2.511, -4.744, 12.044], [-5.038, -3.275, 12.117], [-2.516, -1.827, 12.144], [-5.03, -6.183, 12.256], [-0.873, -1.81, 14.425], [-5.922, -4.672, 14.451], [-3.375, -3.301, 14.445], [-3.42, -0.468, 14.475], [-3.328, -6.121, 14.442], [-2.491, -1.863, 16.9], [-5.018, -0.439, 16.883], [-5.014, -6.122, 16.888], [-2.493, -4.71, 16.89], [-5.017, -3.27, 16.884], [-0.843, -1.856, 19.194], [-3.373, -0.424, 19.186], [-3.371, -6.132, 19.181], [-5.886, -4.691, 19.19], [-3.372, -3.29, 19.176]]}}], "run_times": ["structure search with the learned potential PET-MAD, 4 runs (125 to 246 atoms): 1,080 to 1,851 s each on 16 vCPUs (AMD EPYC).", "r²SCAN relaxation in our DFT code (174 atoms): 354 s on 16 vCPUs (AMD EPYC).", "r²SCAN single point in our DFT code (174 atoms): 542 s on 16 vCPUs (AMD EPYC)."]}